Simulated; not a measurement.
{"formula": "Y2C", "space_group": "R-3m", "property": "relaxed structure and ground state", "method": {"name": "PBEsol", "program": "dft", "in_general": "The crystal is relaxed with density functional theory in a plane-wave PAW code, using PBEsol, a GGA functional, with spin. DFT starts from a learned potential's guess (PET-MAD or PET-OMat) where that lies near the starting structure, and from the starting structure too where the guess goes far. A few collinear magnetic orders are tried wherever a moment survives, and the relaxation keeps the starting symmetry unless such an order lowers it. All this is at 0 K, for perfectly ordered crystals, without zero-point energy, spin–orbit coupling, a Hubbard U or long-range dispersion forces."}, "caution": "Some of these results are doubtful; see the notes after them.", "structure": {"cell": {"a": 3.565, "c": 18.233}, "sites": [["Y", "6c", 0, 0, 0.2601], ["C", "3a", 0, 0, 0]], "relaxed_in": "PBEsol", "starting_structure": "a measured one from the Crystallography Open Database", "before_relaxation": {"space_group": "R-3m", "cell": {"a": 3.625, "c": 17.964}, "sites": [["Y", "6c", 0, 0, 0.2579], ["C", "3a", 0, 0, 0]]}}, "values": {"volume_Å3_per_atom": 22.3, "density_g_per_cm3": 4.71, "formation_energy_eV_per_atom": -0.331, "band_gap_eV": 0.0, "magnetic_order": "ferromagnetic", "net_spin_moment_μB_per_formula_unit": 0.38, "largest_atomic_spin_moment_μB": 0.04}, "measured": ["Measured at an unlisted temperature: a = 3.625 Å and c = 17.964 Å (Maehlen et al., Journal of Alloys and Compounds 351, 151, 2003; COD 1531888). The relaxed volume is 1.8% smaller. In the measured cell, the relaxed fractional coordinates put every atom within 0.04 Å of its measured place."], "notes_on_the_results": {"notes": ["Relaxed Y₂C: space group R-3m, 3 atoms in the primitive cell, 22.30 Å³ per atom, 4.71 g/cm³", "Neighbours: Y has 3 C at 2.45 Å and 9 Y (3 at 3.37 and 6 at 3.57 Å). C has 6 Y at 2.45 Å [CY₆ octahedron, angles 87 to 93°].", "The strongest bonds, judged by their lengths, form layers, and the shortest contact between those is Y–Y at 3.98 Å.", "Formation energy: −0.331 eV per atom, from hcp Y (space group P6_3/mmc) and graphite (space group P6_3/mmc).", "Magnetism: ferromagnetic, with a net moment of 0.38 μB per formula unit (μ₀M = 0.067 T). The moments within atomic spheres, whose radii are about 0.4 of each atom's shortest bond and so grow with it, are Y 0.04 μB. DFT often gives a metal weak moments that the real one lacks, so these may not be real.", "This is the lowest state found from seven collinear starts. On the structure relaxed from parallel spins, rougher runs with fewer k-points give the states these energies in meV per Y: parallel, 0; no moments, +5.5. With each relaxed and with the full k-points, the best other state lies 4.3 meV per Y higher. Most of the moment lies outside the spheres of the atoms that count as magnetic, so these energies aren't couplings between those atoms' spins, and aren't counted as such.", "Band gap (PBEsol): none, so it is a metal. The density of states at the Fermi level, averaged over about 0.1 eV, is 0.63 per eV per atom. Its spin polarisation is 1%, in favour of the minority spin."]}, "run_times": {"this_calculation": ["PBEsol single point, 10 runs: from 3 s (3 atoms, 196 k-points, spin-polarised) to 7 s (3 atoms, 512 k-points, spin-polarised, light settings) on 4 vCPUs, summing to 44 s.", "PBEsol relaxation (3 atoms, 578 k-points, spin-polarised, 5 steps): 5 s on 4 vCPUs (AMD EPYC).", "PBEsol relaxation, 2 runs (3 atoms, 4,000 k-points): 5 s (5 steps) and 21 s (spin-polarised, 3 steps) on 16 vCPUs.", "PBEsol single point with band energies (3 atoms, 4,000 k-points, bands at 300 k-points, spin-polarised): 12 s on 4 vCPUs (AMD EPYC).", "Together these used 11 vCPU-minutes."]}}